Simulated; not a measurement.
{"material": "amorphous Ga₀.₇La₀.₃O₁.₅ on GaN", "family": "amorphous insulators on GaN and silicon carbide", "design": {"channel": "GaN", "host": "Ga", "guest": "La", "share": 0.3, "nitrogen": 0}, "what": "one periodic stack of amorphous Ga₀.₇La₀.₃O₁.₅ and GaN(0001), with two interfaces", "formula": "Ga152La14H18N120O78", "method": "Quenched from the melt with the learned potential PET-MAD, and partly relaxed in r²SCAN with the channel's inner planes held. The barriers use this stack's line-up, HSE06 edges for the channel, and dielectric-dependent PBE0 edges for the vibrating glass. The channel is two mirrored halves, whose backs are capped with hydrogen and face each other across a gap.", "check_against_measurements": {"summary": "Barriers for holes were compared with 18 photoemission values from three groups, mostly of simple oxides on GaN. A change of insulator within one group's values was 0.63 eV off, against 1.03 eV for predicting no change, but among the metal oxides alone it was hardly better than predicting no change. Barriers for electrons failed the same check (1.6 eV off, no better than no change), and oxynitrides, the interface's own dipole and the other properties are unchecked.", "properties": {"barrier for holes": {"bar": "missed, with an error in a change of 0.63 eV, where 0.5 was allowed and predicting no change gives 1.03", "least_change_taken_as_resolved": "0.65 eV"}}, "failed": {"barrier for electrons": "an error in a change of 1.63 eV, against a bar of 0.50 and 1.60 for predicting no change"}}, "known_limit": "Against 12 measured cases on GaN and SiC, ten of this method's conduction edges were within about 0.8 eV, as often high as low. MgO's was about 3 eV too low, and that of an oxide of Al and Ti 1.5 eV too high. So a change in the barrier for electrons between insulators was no better than predicting none.", "caveats": ["By our own rule, a cell is partly crystallised if its cations' strongest Bragg peak is over half a perfect crystal's. Glassy ones have 0.15 to 0.4 of it, and some lie between.", "The hybrid's gaps of these glasses can miss those of real films by about 2 eV either way. Silica's is 9.9 eV against a measured 8.9 (Afanas'ev and Stesmans, 2000), and MgO's barriers on GaN are 2.3 eV for holes and 0.1 for electrons, against a measured 1.2 and 2.8 (Supardan and colleagues, 2019)."], "against_photoemission": "This very pair wasn't compared. In the check's Ga₂O₃ on GaN, the insulator's conduction edge over the channel's valence edge is 0.38 eV below one group's measured value, and the barrier for holes is within 0.1 eV of one group's measured value. This design may miss by another amount.", "quench_ps": 13.8, "partly_crystallised": false, "strongest_bragg_peak_of_the_cations": 0.239, "barriers_ev": {"electrons": 1.177, "holes": 0.733}, "r2scan_gap_at_one_k_point_ev": 2.245, "largest_force_left_ev_angstrom": 0.103, "structure_from_learned_potential": {"lattice_angstrom": [[9.567, 5.524, 0.0], [-9.567, 5.524, 0.0], [0.0, 0.0, 47.091]], "sites_fractional": [["Ga", 0.0054, 0.5046, 0.599], ["Ga", 0.1721, 0.8342, 0.5968], ["Ga", 0.9991, 0.0004, 0.596], ["Ga", 0.1646, 0.3327, 0.5928], ["Ga", 0.3357, 0.6721, 0.5949], ["Ga", 0.3356, 0.1676, 0.5938], ["Ga", 0.4978, 0.5004, 0.5948], ["Ga", 0.6672, 0.8357, 0.5946], ["Ga", 0.504, 0.005, 0.5924], ["Ga", 0.6677, 0.3374, 0.5946], ["Ga", 0.8311, 0.6662, 0.5966], ["Ga", 0.8359, 0.17, 0.5947], ["N", 0.1679, 0.6682, 0.5818], ["N", 0.3343, 0.0015, 0.5814], ["N", 0.1659, 0.1635, 0.5815], ["N", 0.3337, 0.5026, 0.582], ["N", 0.5038, 0.8371, 0.581], ["N", 0.5008, 0.3363, 0.5815], ["N", 0.6655, 0.6672, 0.5822], ["N", 0.8351, 0.0021, 0.5821], ["N", 0.6711, 0.1728, 0.5813], ["N", 0.8366, 0.5029, 0.5833], ["N", 0.0013, 0.8336, 0.5841], ["N", 0.9987, 0.3368, 0.582], ["Ga", 0.1662, 0.6664, 0.5409], ["Ga", 0.3325, 0.9994, 0.5401], ["Ga", 0.1662, 0.1657, 0.5401], ["Ga", 0.3337, 0.5009, 0.5403], ["Ga", 0.5003, 0.8332, 0.5399], ["Ga", 0.5003, 0.3338, 0.5401], ["Ga", 0.6669, 0.6666, 0.5406], ["Ga", 0.8339, 0.0005, 0.5404], ["Ga", 0.6676, 0.1678, 0.54], ["Ga", 0.8349, 0.5008, 0.5413], ["Ga", 0.0005, 0.8333, 0.5414], ["Ga", 0.9993, 0.3347, 0.5406], ["N", 0.0, 0.5, 0.5271], ["N", 0.1667, 0.8333, 0.5271], ["N", 0.0, 0.0, 0.5271], ["N", 0.1667, 0.3333, 0.5271], ["N", 0.3333, 0.6667, 0.5271], ["N", 0.3333, 0.1667, 0.5271], ["N", 0.5, 0.5, 0.5271], ["N", 0.6667, 0.8333, 0.5271], ["N", 0.5, 0.0, 0.5271], ["N", 0.6667, 0.3333, 0.5271], ["N", 0.8333, 0.6667, 0.5271], ["N", 0.8333, 0.1667, 0.5271], ["Ga", 0.0, 0.5, 0.4855], ["Ga", 0.1667, 0.8333, 0.4855], ["Ga", 0.0, 0.0, 0.4855], ["Ga", 0.1667, 0.3333, 0.4855], ["Ga", 0.3333, 0.6667, 0.4855], ["Ga", 0.3333, 0.1667, 0.4855], ["Ga", 0.5, 0.5, 0.4855], ["Ga", 0.6667, 0.8333, 0.4855], ["Ga", 0.5, 0.0, 0.4855], ["Ga", 0.6667, 0.3333, 0.4855], ["Ga", 0.8333, 0.6667, 0.4855], ["Ga", 0.8333, 0.1667, 0.4855], ["N", 0.1667, 0.6667, 0.4719], ["N", 0.3333, 1.0, 0.4719], ["N", 0.1667, 0.1667, 0.4719], ["N", 0.3333, 0.5, 0.4719], ["N", 0.5, 0.8333, 0.4719], ["N", 0.5, 0.3333, 0.4719], ["N", 0.6667, 0.6667, 0.4719], ["N", 0.8333, 1.0, 0.4719], ["N", 0.6667, 0.1667, 0.4719], ["N", 0.8333, 0.5, 0.4719], ["N", 0.0, 0.8333, 0.4719], ["N", 1.0, 0.3333, 0.4719], ["Ga", 0.1667, 0.6667, 0.4304], ["Ga", 0.3333, 1.0, 0.4304], ["Ga", 0.1667, 0.1667, 0.4304], ["Ga", 0.3333, 0.5, 0.4304], ["Ga", 0.5, 0.8333, 0.4304], ["Ga", 0.5, 0.3333, 0.4304], ["Ga", 0.6667, 0.6667, 0.4304], ["Ga", 0.8333, 1.0, 0.4304], ["Ga", 0.6667, 0.1667, 0.4304], ["Ga", 0.8333, 0.5, 0.4304], ["Ga", 0.0, 0.8333, 0.4304], ["Ga", 1.0, 0.3333, 0.4304], ["N", 0.0, 0.5, 0.4168], ["N", 0.1667, 0.8333, 0.4168], ["N", 0.0, 0.0, 0.4168], ["N", 0.1667, 0.3333, 0.4168], ["N", 0.3333, 0.6667, 0.4168], ["N", 0.3333, 0.1667, 0.4168], ["N", 0.5, 0.5, 0.4168], ["N", 0.6667, 0.8333, 0.4168], ["N", 0.5, 0.0, 0.4168], ["N", 0.6667, 0.3333, 0.4168], ["N", 0.8333, 0.6667, 0.4168], ["N", 0.8333, 0.1667, 0.4168], ["Ga", 0.0, 0.5, 0.3752], ["Ga", 0.1667, 0.8333, 0.3752], ["Ga", 0.0, 0.0, 0.3752], ["Ga", 0.1667, 0.3333, 0.3752], ["Ga", 0.3333, 0.6667, 0.3752], ["Ga", 0.3333, 0.1667, 0.3752], ["Ga", 0.5, 0.5, 0.3752], ["Ga", 0.6667, 0.8333, 0.3752], ["Ga", 0.5, 0.0, 0.3752], ["Ga", 0.6667, 0.3333, 0.3752], ["Ga", 0.8333, 0.6667, 0.3752], ["Ga", 0.8333, 0.1667, 0.3752], ["N", 0.1667, 0.6667, 0.3616], ["N", 0.3333, 1.0, 0.3616], ["N", 0.1667, 0.1667, 0.3616], ["N", 0.3333, 0.5, 0.3616], ["N", 0.5, 0.8333, 0.3616], ["N", 0.5, 0.3333, 0.3616], ["N", 0.6667, 0.6667, 0.3616], ["N", 0.8333, 1.0, 0.3616], ["N", 0.6667, 0.1667, 0.3616], ["N", 0.8333, 0.5, 0.3616], ["N", 0.0, 0.8333, 0.3616], ["N", 1.0, 0.3333, 0.3616], ["H", 0.3333, 1.0, 0.34], ["H", 0.1667, 0.1667, 0.34], ["H", 0.3333, 0.5, 0.34], ["H", 0.5, 0.8333, 0.34], ["H", 0.6667, 0.6667, 0.34], ["H", 0.6667, 0.1667, 0.34], ["H", 0.8333, 0.5, 0.34], ["H", 0.0, 0.8333, 0.34], ["H", 1.0, 0.3333, 0.34], ["Ga", 0.0021, 0.5027, 0.0011], ["Ga", 0.156, 0.8268, 0.9997], ["Ga", 0.9856, 0.9903, 0.9999], ["Ga", 0.1705, 0.3393, 0.9994], ["Ga", 0.3325, 0.6757, 0.9996], ["Ga", 0.3315, 0.1579, 0.9977], ["Ga", 0.5023, 0.4961, 0.9997], ["Ga", 0.6577, 0.8224, 0.0015], ["Ga", 0.5051, 0.9998, 0.9974], ["Ga", 0.6678, 0.3322, 0.0094], ["Ga", 0.8284, 0.6624, 0.9987], ["Ga", 0.8382, 0.1697, 0.0003], ["N", 0.1641, 0.667, 0.0146], ["N", 0.3314, 0.9931, 0.012], ["N", 0.1641, 0.1641, 0.011], ["N", 0.3372, 0.505, 0.0125], ["N", 0.499, 0.8361, 0.0145], ["N", 0.4956, 0.3251, 0.0139], ["N", 0.6658, 0.6595, 0.0146], ["N", 0.8244, 0.9972, 0.0141], ["N", 0.669, 0.1655, 0.014], ["N", 0.8346, 0.5003, 0.0145], ["N", 0.992, 0.8286, 0.0139], ["N", 0.0035, 0.3363, 0.014], ["Ga", 0.1673, 0.6675, 0.0554], ["Ga", 0.3335, 0.9988, 0.054], ["Ga", 0.1663, 0.1662, 0.054], ["Ga", 0.3339, 0.5014, 0.0544], ["Ga", 0.4997, 0.8338, 0.0552], ["Ga", 0.4969, 0.3323, 0.056], ["Ga", 0.6671, 0.6659, 0.0554], ["Ga", 0.8321, 0.9993, 0.0552], ["Ga", 0.6666, 0.1633, 0.056], ["Ga", 0.836, 0.5029, 0.0563], ["Ga", 0.9991, 0.8328, 0.0551], ["Ga", 0.0008, 0.3338, 0.0553], ["N", 0.0, 0.5, 0.0687], ["N", 0.1667, 0.8333, 0.0687], ["N", 0.0, 0.0, 0.0687], ["N", 0.1667, 0.3333, 0.0687], ["N", 0.3333, 0.6667, 0.0687], ["N", 0.3333, 0.1667, 0.0687], ["N", 0.5, 0.5, 0.0687], ["N", 0.6667, 0.8333, 0.0687], ["N", 0.5, 0.0, 0.0687], ["N", 0.6667, 0.3333, 0.0687], ["N", 0.8333, 0.6667, 0.0687], ["N", 0.8333, 0.1667, 0.0687], ["Ga", 0.0, 0.5, 0.1103], ["Ga", 0.1667, 0.8333, 0.1103], ["Ga", 0.0, 0.0, 0.1103], ["Ga", 0.1667, 0.3333, 0.1103], ["Ga", 0.3333, 0.6667, 0.1103], ["Ga", 0.3333, 0.1667, 0.1103], ["Ga", 0.5, 0.5, 0.1103], ["Ga", 0.6667, 0.8333, 0.1103], ["Ga", 0.5, 0.0, 0.1103], ["Ga", 0.6667, 0.3333, 0.1103], ["Ga", 0.8333, 0.6667, 0.1103], ["Ga", 0.8333, 0.1667, 0.1103], ["N", 0.1667, 0.6667, 0.1239], ["N", 0.3333, 1.0, 0.1239], ["N", 0.1667, 0.1667, 0.1239], ["N", 0.3333, 0.5, 0.1239], ["N", 0.5, 0.8333, 0.1239], ["N", 0.5, 0.3333, 0.1239], ["N", 0.6667, 0.6667, 0.1239], ["N", 0.8333, 1.0, 0.1239], ["N", 0.6667, 0.1667, 0.1239], ["N", 0.8333, 0.5, 0.1239], ["N", 0.0, 0.8333, 0.1239], ["N", 1.0, 0.3333, 0.1239], ["Ga", 0.1667, 0.6667, 0.1655], ["Ga", 0.3333, 1.0, 0.1655], ["Ga", 0.1667, 0.1667, 0.1655], ["Ga", 0.3333, 0.5, 0.1655], ["Ga", 0.5, 0.8333, 0.1655], ["Ga", 0.5, 0.3333, 0.1655], ["Ga", 0.6667, 0.6667, 0.1655], ["Ga", 0.8333, 1.0, 0.1655], ["Ga", 0.6667, 0.1667, 0.1655], ["Ga", 0.8333, 0.5, 0.1655], ["Ga", 0.0, 0.8333, 0.1655], ["Ga", 1.0, 0.3333, 0.1655], ["N", 0.0, 0.5, 0.179], ["N", 0.1667, 0.8333, 0.179], ["N", 0.0, 0.0, 0.179], ["N", 0.1667, 0.3333, 0.179], ["N", 0.3333, 0.6667, 0.179], ["N", 0.3333, 0.1667, 0.179], ["N", 0.5, 0.5, 0.179], ["N", 0.6667, 0.8333, 0.179], ["N", 0.5, 0.0, 0.179], ["N", 0.6667, 0.3333, 0.179], ["N", 0.8333, 0.6667, 0.179], ["N", 0.8333, 0.1667, 0.179], ["Ga", 0.0, 0.5, 0.2206], ["Ga", 0.1667, 0.8333, 0.2206], ["Ga", 0.0, 0.0, 0.2206], ["Ga", 0.1667, 0.3333, 0.2206], ["Ga", 0.3333, 0.6667, 0.2206], ["Ga", 0.3333, 0.1667, 0.2206], ["Ga", 0.5, 0.5, 0.2206], ["Ga", 0.6667, 0.8333, 0.2206], ["Ga", 0.5, 0.0, 0.2206], ["Ga", 0.6667, 0.3333, 0.2206], ["Ga", 0.8333, 0.6667, 0.2206], ["Ga", 0.8333, 0.1667, 0.2206], ["N", 0.1667, 0.6667, 0.2342], ["N", 0.3333, 1.0, 0.2342], ["N", 0.1667, 0.1667, 0.2342], ["N", 0.3333, 0.5, 0.2342], ["N", 0.5, 0.8333, 0.2342], ["N", 0.5, 0.3333, 0.2342], ["N", 0.6667, 0.6667, 0.2342], ["N", 0.8333, 1.0, 0.2342], ["N", 0.6667, 0.1667, 0.2342], ["N", 0.8333, 0.5, 0.2342], ["N", 0.0, 0.8333, 0.2342], ["N", 1.0, 0.3333, 0.2342], ["H", 0.3333, 1.0, 0.2559], ["H", 0.1667, 0.1667, 0.2559], ["H", 0.3333, 0.5, 0.2559], ["H", 0.5, 0.8333, 0.2559], ["H", 0.6667, 0.6667, 0.2559], ["H", 0.6667, 0.1667, 0.2559], ["H", 0.8333, 0.5, 0.2559], ["H", 0.0, 0.8333, 0.2559], ["H", 1.0, 0.3333, 0.2559], ["O", 0.7546, 0.7293, 0.782], ["O", 0.15, 0.6272, 0.695], ["O", 0.1508, 0.3066, 0.7533], ["Ga", 0.5309, 0.0204, 0.8764], ["O", 0.1863, 0.6313, 0.8449], ["Ga", 0.5794, 0.0881, 0.8049], ["O", 0.1164, 0.8069, 0.9612], ["O", 0.028, 0.5229, 0.6371], ["O", 0.5585, 0.3842, 0.6884], ["O", 0.6518, 0.7465, 0.9113], ["Ga", 0.5105, 0.4993, 0.7089], ["O", 0.4603, 0.5897, 0.8339], ["O", 0.3321, 0.708, 0.9614], ["O", 0.171, 0.3605, 0.9594], ["O", 0.0579, 0.3445, 0.6974], ["Ga", 0.7497, 0.8349, 0.7101], ["O", 0.3655, 0.8472, 0.7411], ["O", 0.9952, 0.0213, 0.6372], ["O", 0.3347, 0.141, 0.9585], ["O", 0.9431, 0.9724, 0.9621], ["O", 0.1543, 0.3153, 0.631], ["O", 0.8051, 0.9304, 0.8147], ["O", 0.8089, 0.6586, 0.6359], ["Ga", 0.7814, 0.3307, 0.7694], ["O", 0.5024, 0.4633, 0.9617], ["O", 0.8645, 0.3141, 0.8584], ["O", 0.6901, 0.8351, 0.6343], ["La", 0.4193, 0.5901, 0.938], ["Ga", 0.4919, 0.3318, 0.6516], ["La", 0.9085, 0.4951, 0.8297], ["Ga", 0.9937, 0.6497, 0.9383], ["La", 0.9919, 0.6807, 0.6674], ["O", 0.5112, 0.0139, 0.6317], ["Ga", 0.0785, 0.119, 0.7631], ["O", 0.6618, 0.2823, 0.8017], ["Ga", 0.1793, 0.3509, 0.8847], ["O", 0.3925, 0.3105, 0.8208], ["O", 0.8124, 0.6118, 0.9603], ["Ga", 0.6923, 0.345, 0.7065], ["La", 0.3205, 0.8985, 0.9346], ["O", 0.1346, 0.6732, 0.9113], ["La", 0.6073, 0.027, 0.7252], ["O", 0.2479, 0.0277, 0.8481], ["O", 0.9329, 0.3526, 0.7988], ["La", 0.8573, 0.0801, 0.8532], ["Ga", 0.7282, 0.6484, 0.9297], ["Ga", 0.8345, 0.2868, 0.8957], ["Ga", 0.0705, 0.9263, 0.7178], ["Ga", 0.9032, 0.7081, 0.77], ["O", 0.1989, 0.84, 0.6355], ["Ga", 0.1684, 0.1734, 0.6483], ["O", 0.9019, 0.823, 0.6999], ["O", 0.2515, 0.2591, 0.6803], ["O", 0.7391, 0.5821, 0.8319], ["Ga", 0.2226, 0.3074, 0.8185], ["O", 0.9994, 0.7636, 0.8062], ["O", 0.5288, 0.5085, 0.7472], ["Ga", 0.8245, 0.0022, 0.6527], ["O", 0.6378, 0.3123, 0.6342], ["O", 0.6024, 0.4886, 0.9082], ["O", 0.019, 0.3129, 0.9081], ["Ga", 0.9729, 0.8806, 0.8925], ["O", 0.4267, 0.8732, 0.6848], ["O", 0.8663, 0.1942, 0.9614], ["Ga", 0.7455, 0.9125, 0.7765], ["O", 0.7073, 0.0872, 0.8944], ["O", 0.6233, 0.774, 0.9642], ["O", 0.7949, 0.3716, 0.9227], ["Ga", 0.2438, 0.671, 0.8826], ["Ga", 0.6606, 0.1665, 0.649], ["Ga", 0.6581, 0.6666, 0.6505], ["O", 0.6344, 0.2597, 0.7411], ["O", 0.6545, 0.1856, 0.6864], ["Ga", 0.0143, 0.4646, 0.718], ["O", 0.4094, 0.8418, 0.8904], ["La", 0.2185, 0.497, 0.6634], ["O", 0.301, 0.5381, 0.8908], ["O", 0.4609, 0.1264, 0.8949], ["O", 0.8692, 0.49, 0.702], ["Ga", 0.0069, 0.3588, 0.9462], ["O", 0.2803, 0.2649, 0.8968], ["O", 0.1113, 0.2671, 0.8501], ["O", 0.3351, 0.1866, 0.6336], ["O", 0.0567, 0.8132, 0.7485], ["O", 0.8681, 0.8391, 0.8595], ["O", 0.9043, 0.3192, 0.7443], ["La", 0.7413, 0.9713, 0.9362], ["O", 0.7664, 0.9849, 0.689], ["La", 0.6095, 0.6172, 0.8678], ["O", 0.5384, 0.0251, 0.959], ["Ga", 0.1778, 0.2895, 0.7135], ["O", 0.6559, 0.027, 0.7771], ["Ga", 0.0648, 0.395, 0.7714], ["O", 0.8067, 0.145, 0.6346], ["O", 0.3609, 0.6972, 0.6334], ["Ga", 0.3084, 0.1194, 0.8154], ["La", 0.2247, 0.8146, 0.7825], ["O", 0.6345, 0.8244, 0.74], ["O", 0.8263, 0.5198, 0.775], ["O", 0.1757, 0.8895, 0.6932], ["O", 0.3933, 0.0418, 0.7953], ["Ga", 0.2924, 0.1125, 0.8819], ["Ga", 0.3186, 0.6146, 0.8232], ["O", 0.3381, 0.4875, 0.7087], ["La", 0.1307, 0.131, 0.9382], ["O", 0.1581, 0.1086, 0.7291], ["Ga", 0.3659, 0.8562, 0.6485], ["O", 0.6226, 0.6675, 0.6885], ["O", 0.0061, 0.5104, 0.9615], ["La", 0.3897, 0.6304, 0.7523], ["O", 0.1604, 0.9699, 0.905], ["O", 0.1402, 0.5637, 0.7514], ["O", 0.9011, 0.7106, 0.9111], ["O", 0.3738, 0.7381, 0.7939], ["O", 0.9008, 0.9977, 0.7541], ["O", 0.2255, 0.4524, 0.7992], ["Ga", 0.2708, 0.8079, 0.7076], ["O", 0.1525, 0.1308, 0.7988], ["Ga", 0.8513, 0.7843, 0.8213], ["La", 0.5656, 0.3043, 0.9347], ["La", 0.5916, 0.465, 0.7914], ["O", 0.5987, 0.0318, 0.8406], ["O", 0.9377, 0.0239, 0.9021], ["O", 0.5067, 0.4982, 0.6357]]}, "structure_after_r2scan": {"lattice_angstrom": [[9.567, 5.524, 0.0], [-9.567, 5.524, 0.0], [0.0, 0.0, 47.091]], "sites_fractional": [["Ga", 0.0053, 0.5036, 0.5991], ["Ga", 0.1717, 0.8332, 0.597], ["Ga", 0.9988, 0.0002, 0.5963], ["Ga", 0.1638, 0.3319, 0.5932], ["Ga", 0.3354, 0.6719, 0.5948], ["Ga", 0.3352, 0.1663, 0.5934], ["Ga", 0.4971, 0.4989, 0.5957], ["Ga", 0.6669, 0.8346, 0.595], ["Ga", 0.5031, 0.0039, 0.5928], ["Ga", 0.6646, 0.3364, 0.596], ["Ga", 0.8315, 0.6655, 0.5969], ["Ga", 0.8342, 0.1691, 0.5952], ["N", 0.1675, 0.6676, 0.5816], ["N", 0.3339, 0.0001, 0.5812], ["N", 0.1651, 0.1632, 0.5814], ["N", 0.3335, 0.5019, 0.5822], ["N", 0.5043, 0.837, 0.5811], ["N", 0.5, 0.3361, 0.5815], ["N", 0.6649, 0.6659, 0.5825], ["N", 0.8346, 0.0016, 0.5823], ["N", 0.6698, 0.1727, 0.5817], ["N", 0.8349, 0.5008, 0.5837], ["N", 0.0012, 0.8337, 0.5842], ["N", 0.9978, 0.3352, 0.5821], ["Ga", 0.1661, 0.6664, 0.5409], ["Ga", 0.3325, 0.9992, 0.5402], ["Ga", 0.166, 0.1656, 0.5403], ["Ga", 0.3339, 0.5008, 0.5406], ["Ga", 0.5005, 0.8334, 0.5401], ["Ga", 0.5006, 0.3342, 0.5403], ["Ga", 0.6666, 0.6663, 0.5409], ["Ga", 0.8338, 0.0004, 0.5407], ["Ga", 0.6676, 0.1681, 0.5404], ["Ga", 0.8344, 0.5002, 0.5417], ["Ga", 0.0005, 0.8333, 0.5417], ["Ga", 0.9992, 0.3345, 0.5408], ["N", 0.0, 0.5, 0.5271], ["N", 0.1667, 0.8333, 0.5271], ["N", 0.0, 0.0, 0.5271], ["N", 0.1667, 0.3333, 0.5271], ["N", 0.3333, 0.6667, 0.5271], ["N", 0.3333, 0.1667, 0.5271], ["N", 0.5, 0.5, 0.5271], ["N", 0.6667, 0.8333, 0.5271], ["N", 0.5, 0.0, 0.5271], ["N", 0.6667, 0.3333, 0.5271], ["N", 0.8333, 0.6667, 0.5271], ["N", 0.8333, 0.1667, 0.5271], ["Ga", 0.0, 0.5, 0.4855], ["Ga", 0.1667, 0.8333, 0.4855], ["Ga", 0.0, 0.0, 0.4855], ["Ga", 0.1667, 0.3333, 0.4855], ["Ga", 0.3333, 0.6667, 0.4855], ["Ga", 0.3333, 0.1667, 0.4855], ["Ga", 0.5, 0.5, 0.4855], ["Ga", 0.6667, 0.8333, 0.4855], ["Ga", 0.5, 0.0, 0.4855], ["Ga", 0.6667, 0.3333, 0.4855], ["Ga", 0.8333, 0.6667, 0.4855], ["Ga", 0.8333, 0.1667, 0.4855], ["N", 0.1667, 0.6667, 0.4719], ["N", 0.3333, 1.0, 0.4719], ["N", 0.1667, 0.1667, 0.4719], ["N", 0.3333, 0.5, 0.4719], ["N", 0.5, 0.8333, 0.4719], ["N", 0.5, 0.3333, 0.4719], ["N", 0.6667, 0.6667, 0.4719], ["N", 0.8333, 1.0, 0.4719], ["N", 0.6667, 0.1667, 0.4719], ["N", 0.8333, 0.5, 0.4719], ["N", 0.0, 0.8333, 0.4719], ["N", 1.0, 0.3333, 0.4719], ["Ga", 0.1667, 0.6667, 0.4304], ["Ga", 0.3333, 1.0, 0.4304], ["Ga", 0.1667, 0.1667, 0.4304], ["Ga", 0.3333, 0.5, 0.4304], ["Ga", 0.5, 0.8333, 0.4304], ["Ga", 0.5, 0.3333, 0.4304], ["Ga", 0.6667, 0.6667, 0.4304], ["Ga", 0.8333, 1.0, 0.4304], ["Ga", 0.6667, 0.1667, 0.4304], ["Ga", 0.8333, 0.5, 0.4304], ["Ga", 0.0, 0.8333, 0.4304], ["Ga", 1.0, 0.3333, 0.4304], ["N", 0.0, 0.5, 0.4168], ["N", 0.1667, 0.8333, 0.4168], ["N", 0.0, 0.0, 0.4168], ["N", 0.1667, 0.3333, 0.4168], ["N", 0.3333, 0.6667, 0.4168], ["N", 0.3333, 0.1667, 0.4168], ["N", 0.5, 0.5, 0.4168], ["N", 0.6667, 0.8333, 0.4168], ["N", 0.5, 0.0, 0.4168], ["N", 0.6667, 0.3333, 0.4168], ["N", 0.8333, 0.6667, 0.4168], ["N", 0.8333, 0.1667, 0.4168], ["Ga", 0.0, 0.5, 0.3752], ["Ga", 0.1667, 0.8333, 0.3752], ["Ga", 0.0, 0.0, 0.3752], ["Ga", 0.1667, 0.3333, 0.3752], ["Ga", 0.3333, 0.6667, 0.3752], ["Ga", 0.3333, 0.1667, 0.3752], ["Ga", 0.5, 0.5, 0.3752], ["Ga", 0.6667, 0.8333, 0.3752], ["Ga", 0.5, 0.0, 0.3752], ["Ga", 0.6667, 0.3333, 0.3752], ["Ga", 0.8333, 0.6667, 0.3752], ["Ga", 0.8333, 0.1667, 0.3752], ["N", 0.1667, 0.6667, 0.3616], ["N", 0.3333, 1.0, 0.3616], ["N", 0.1667, 0.1667, 0.3616], ["N", 0.3333, 0.5, 0.3616], ["N", 0.5, 0.8333, 0.3616], ["N", 0.5, 0.3333, 0.3616], ["N", 0.6667, 0.6667, 0.3616], ["N", 0.8333, 1.0, 0.3616], ["N", 0.6667, 0.1667, 0.3616], ["N", 0.8333, 0.5, 0.3616], ["N", 0.0, 0.8333, 0.3616], ["N", 1.0, 0.3333, 0.3616], ["H", 0.3333, 1.0, 0.34], ["H", 0.1667, 0.1667, 0.34], ["H", 0.3333, 0.5, 0.34], ["H", 0.5, 0.8333, 0.34], ["H", 0.6667, 0.6667, 0.34], ["H", 0.6667, 0.1667, 0.34], ["H", 0.8333, 0.5, 0.34], ["H", 0.0, 0.8333, 0.34], ["H", 1.0, 0.3333, 0.34], ["Ga", 0.0035, 0.5022, 0.0013], ["Ga", 0.1573, 0.8272, 0.9999], ["Ga", 0.9875, 0.9906, 0.9995], ["Ga", 0.1691, 0.3397, 0.9984], ["Ga", 0.3336, 0.6773, 0.9996], ["Ga", 0.3301, 0.1587, 0.9974], ["Ga", 0.5056, 0.4983, 0.9984], ["Ga", 0.6578, 0.8244, 0.0017], ["Ga", 0.5042, 0.002, 0.9975], ["Ga", 0.6694, 0.3339, 0.0092], ["Ga", 0.8302, 0.6625, 0.9992], ["Ga", 0.8389, 0.1679, 0.0004], ["N", 0.1652, 0.6673, 0.0148], ["N", 0.331, 0.9949, 0.0122], ["N", 0.164, 0.1654, 0.011], ["N", 0.3387, 0.5054, 0.0117], ["N", 0.499, 0.8384, 0.0147], ["N", 0.4966, 0.3269, 0.0134], ["N", 0.6669, 0.6609, 0.0144], ["N", 0.8261, 0.9964, 0.0142], ["N", 0.6703, 0.1666, 0.0139], ["N", 0.8365, 0.5007, 0.015], ["N", 0.9935, 0.8292, 0.014], ["N", 0.0034, 0.3356, 0.0141], ["Ga", 0.1674, 0.6675, 0.0554], ["Ga", 0.3331, 0.999, 0.0539], ["Ga", 0.166, 0.1665, 0.0536], ["Ga", 0.334, 0.5013, 0.0538], ["Ga", 0.4995, 0.8341, 0.0552], ["Ga", 0.4966, 0.3325, 0.0556], ["Ga", 0.667, 0.6659, 0.0552], ["Ga", 0.8324, 0.9991, 0.0551], ["Ga", 0.6667, 0.1634, 0.0558], ["Ga", 0.8363, 0.5029, 0.0564], ["Ga", 0.9992, 0.833, 0.055], ["Ga", 0.001, 0.3338, 0.0551], ["N", 0.0, 0.5, 0.0687], ["N", 0.1667, 0.8333, 0.0687], ["N", 0.0, 0.0, 0.0687], ["N", 0.1667, 0.3333, 0.0687], ["N", 0.3333, 0.6667, 0.0687], ["N", 0.3333, 0.1667, 0.0687], ["N", 0.5, 0.5, 0.0687], ["N", 0.6667, 0.8333, 0.0687], ["N", 0.5, 0.0, 0.0687], ["N", 0.6667, 0.3333, 0.0687], ["N", 0.8333, 0.6667, 0.0687], ["N", 0.8333, 0.1667, 0.0687], ["Ga", 0.0, 0.5, 0.1103], ["Ga", 0.1667, 0.8333, 0.1103], ["Ga", 0.0, 0.0, 0.1103], ["Ga", 0.1667, 0.3333, 0.1103], ["Ga", 0.3333, 0.6667, 0.1103], ["Ga", 0.3333, 0.1667, 0.1103], ["Ga", 0.5, 0.5, 0.1103], ["Ga", 0.6667, 0.8333, 0.1103], ["Ga", 0.5, 0.0, 0.1103], ["Ga", 0.6667, 0.3333, 0.1103], ["Ga", 0.8333, 0.6667, 0.1103], ["Ga", 0.8333, 0.1667, 0.1103], ["N", 0.1667, 0.6667, 0.1239], ["N", 0.3333, 1.0, 0.1239], ["N", 0.1667, 0.1667, 0.1239], ["N", 0.3333, 0.5, 0.1239], ["N", 0.5, 0.8333, 0.1239], ["N", 0.5, 0.3333, 0.1239], ["N", 0.6667, 0.6667, 0.1239], ["N", 0.8333, 1.0, 0.1239], ["N", 0.6667, 0.1667, 0.1239], ["N", 0.8333, 0.5, 0.1239], ["N", 0.0, 0.8333, 0.1239], ["N", 1.0, 0.3333, 0.1239], ["Ga", 0.1667, 0.6667, 0.1655], ["Ga", 0.3333, 1.0, 0.1655], ["Ga", 0.1667, 0.1667, 0.1655], ["Ga", 0.3333, 0.5, 0.1655], ["Ga", 0.5, 0.8333, 0.1655], ["Ga", 0.5, 0.3333, 0.1655], ["Ga", 0.6667, 0.6667, 0.1655], ["Ga", 0.8333, 1.0, 0.1655], ["Ga", 0.6667, 0.1667, 0.1655], ["Ga", 0.8333, 0.5, 0.1655], ["Ga", 0.0, 0.8333, 0.1655], ["Ga", 1.0, 0.3333, 0.1655], ["N", 0.0, 0.5, 0.179], ["N", 0.1667, 0.8333, 0.179], ["N", 0.0, 0.0, 0.179], ["N", 0.1667, 0.3333, 0.179], ["N", 0.3333, 0.6667, 0.179], ["N", 0.3333, 0.1667, 0.179], ["N", 0.5, 0.5, 0.179], ["N", 0.6667, 0.8333, 0.179], ["N", 0.5, 0.0, 0.179], ["N", 0.6667, 0.3333, 0.179], ["N", 0.8333, 0.6667, 0.179], ["N", 0.8333, 0.1667, 0.179], ["Ga", 0.0, 0.5, 0.2206], ["Ga", 0.1667, 0.8333, 0.2206], ["Ga", 0.0, 0.0, 0.2206], ["Ga", 0.1667, 0.3333, 0.2206], ["Ga", 0.3333, 0.6667, 0.2206], ["Ga", 0.3333, 0.1667, 0.2206], ["Ga", 0.5, 0.5, 0.2206], ["Ga", 0.6667, 0.8333, 0.2206], ["Ga", 0.5, 0.0, 0.2206], ["Ga", 0.6667, 0.3333, 0.2206], ["Ga", 0.8333, 0.6667, 0.2206], ["Ga", 0.8333, 0.1667, 0.2206], ["N", 0.1667, 0.6667, 0.2342], ["N", 0.3333, 1.0, 0.2342], ["N", 0.1667, 0.1667, 0.2342], ["N", 0.3333, 0.5, 0.2342], ["N", 0.5, 0.8333, 0.2342], ["N", 0.5, 0.3333, 0.2342], ["N", 0.6667, 0.6667, 0.2342], ["N", 0.8333, 1.0, 0.2342], ["N", 0.6667, 0.1667, 0.2342], ["N", 0.8333, 0.5, 0.2342], ["N", 0.0, 0.8333, 0.2342], ["N", 1.0, 0.3333, 0.2342], ["H", 0.3333, 1.0, 0.2559], ["H", 0.1667, 0.1667, 0.2559], ["H", 0.3333, 0.5, 0.2559], ["H", 0.5, 0.8333, 0.2559], ["H", 0.6667, 0.6667, 0.2559], ["H", 0.6667, 0.1667, 0.2559], ["H", 0.8333, 0.5, 0.2559], ["H", 0.0, 0.8333, 0.2559], ["H", 1.0, 0.3333, 0.2559], ["O", 0.768, 0.724, 0.7816], ["O", 0.157, 0.6209, 0.6946], ["O", 0.1716, 0.3078, 0.7527], ["Ga", 0.5313, 0.0093, 0.8758], ["O", 0.1877, 0.6245, 0.8448], ["Ga", 0.5926, 0.0836, 0.8047], ["O", 0.1195, 0.8059, 0.9616], ["O", 0.0302, 0.5205, 0.637], ["O", 0.5695, 0.3861, 0.6896], ["O", 0.6443, 0.7184, 0.9126], ["Ga", 0.527, 0.5049, 0.7097], ["O", 0.4644, 0.5905, 0.8378], ["O", 0.3333, 0.7117, 0.9616], ["O", 0.1646, 0.3592, 0.9589], ["O", 0.0751, 0.3384, 0.6964], ["Ga", 0.7633, 0.8366, 0.7105], ["O", 0.3751, 0.8421, 0.7415], ["O", 0.9956, 0.0236, 0.6375], ["O", 0.3327, 0.1471, 0.9582], ["O", 0.9491, 0.9679, 0.9616], ["O", 0.1551, 0.3147, 0.6314], ["O", 0.8238, 0.929, 0.8137], ["O", 0.8134, 0.6586, 0.6361], ["Ga", 0.7986, 0.3238, 0.7691], ["O", 0.5175, 0.4752, 0.9599], ["O", 0.8688, 0.3063, 0.8581], ["O", 0.6928, 0.8338, 0.6345], ["La", 0.412, 0.5891, 0.9378], ["Ga", 0.4727, 0.3237, 0.6549], ["La", 0.9187, 0.4872, 0.8289], ["Ga", 0.9977, 0.6487, 0.9392], ["La", 0.9941, 0.6733, 0.6681], ["O", 0.5086, 0.0122, 0.6319], ["Ga", 0.0952, 0.1188, 0.7614], ["O", 0.6783, 0.2782, 0.8016], ["Ga", 0.1794, 0.343, 0.8832], ["O", 0.4069, 0.3118, 0.8212], ["O", 0.8157, 0.6049, 0.9617], ["Ga", 0.6998, 0.3412, 0.7069], ["La", 0.3181, 0.896, 0.9338], ["O", 0.1341, 0.6673, 0.9116], ["La", 0.6136, 0.0229, 0.7256], ["O", 0.2604, 0.0249, 0.8472], ["O", 0.9473, 0.3476, 0.7977], ["La", 0.8633, 0.0664, 0.8527], ["Ga", 0.7193, 0.6205, 0.9309], ["Ga", 0.8377, 0.2694, 0.8948], ["Ga", 0.0808, 0.9233, 0.7177], ["Ga", 0.9171, 0.7035, 0.77], ["O", 0.1972, 0.8362, 0.6356], ["Ga", 0.1708, 0.1727, 0.648], ["O", 0.9119, 0.8198, 0.7002], ["O", 0.2824, 0.2692, 0.6776], ["O", 0.747, 0.5713, 0.8307], ["Ga", 0.2345, 0.3045, 0.8179], ["O", 0.0091, 0.7546, 0.8066], ["O", 0.5395, 0.5083, 0.7478], ["Ga", 0.8235, 0.0026, 0.6529], ["O", 0.6267, 0.3081, 0.6352], ["O", 0.6203, 0.4615, 0.9073], ["O", 0.0201, 0.2943, 0.9075], ["Ga", 0.9717, 0.8666, 0.8927], ["O", 0.4309, 0.8673, 0.6847], ["O", 0.8681, 0.1792, 0.962], ["Ga", 0.7629, 0.9107, 0.7759], ["O", 0.7065, 0.0735, 0.894], ["O", 0.6181, 0.7803, 0.9647], ["O", 0.814, 0.3483, 0.9257], ["Ga", 0.242, 0.6634, 0.8826], ["Ga", 0.6559, 0.1661, 0.6493], ["Ga", 0.6619, 0.6646, 0.6506], ["O", 0.6469, 0.2576, 0.7419], ["O", 0.656, 0.1805, 0.6867], ["Ga", 0.0253, 0.4559, 0.7174], ["O", 0.4078, 0.8333, 0.8906], ["La", 0.2323, 0.5011, 0.6632], ["O", 0.2934, 0.528, 0.8915], ["O", 0.4611, 0.1149, 0.8952], ["O", 0.8788, 0.4815, 0.7019], ["Ga", 0.9875, 0.3499, 0.9446], ["O", 0.2808, 0.2572, 0.8954], ["O", 0.1157, 0.2583, 0.8486], ["O", 0.331, 0.1788, 0.6326], ["O", 0.0722, 0.8189, 0.7495], ["O", 0.868, 0.8231, 0.8594], ["O", 0.9191, 0.3109, 0.7435], ["La", 0.7483, 0.9588, 0.935], ["O", 0.774, 0.9844, 0.6896], ["La", 0.6155, 0.5932, 0.868], ["O", 0.5309, 0.0379, 0.9593], ["Ga", 0.2015, 0.2935, 0.7128], ["O", 0.6741, 0.0276, 0.7769], ["Ga", 0.0807, 0.3916, 0.7708], ["O", 0.8026, 0.1432, 0.6348], ["O", 0.3624, 0.6988, 0.6331], ["Ga", 0.3245, 0.121, 0.8151], ["La", 0.2363, 0.814, 0.7838], ["O", 0.647, 0.8231, 0.7403], ["O", 0.8417, 0.5143, 0.7734], ["O", 0.1828, 0.8812, 0.6935], ["O", 0.4083, 0.0423, 0.7948], ["Ga", 0.2936, 0.1048, 0.8814], ["Ga", 0.326, 0.6116, 0.8242], ["O", 0.3529, 0.4892, 0.7084], ["La", 0.1288, 0.136, 0.9368], ["O", 0.1725, 0.1106, 0.7263], ["Ga", 0.3647, 0.8555, 0.6491], ["O", 0.635, 0.6699, 0.6887], ["O", 0.0101, 0.5098, 0.9621], ["La", 0.401, 0.6296, 0.7536], ["O", 0.1597, 0.9633, 0.9045], ["O", 0.1524, 0.5596, 0.7508], ["O", 0.899, 0.7006, 0.9125], ["O", 0.3851, 0.7373, 0.7951], ["O", 0.9175, 0.9936, 0.7528], ["O", 0.2404, 0.4526, 0.7992], ["Ga", 0.2773, 0.7998, 0.7084], ["O", 0.1716, 0.1316, 0.797], ["Ga", 0.8587, 0.7748, 0.8209], ["La", 0.5686, 0.2801, 0.9353], ["La", 0.606, 0.4515, 0.7896], ["O", 0.6033, 0.0222, 0.8403], ["O", 0.9337, 0.0092, 0.901], ["O", 0.5054, 0.4969, 0.6366]]}, "definitions": "The barrier for holes is the channel's valence edge less the insulator's, and that for electrons is the insulator's conduction edge less the channel's. By our own rule, the glass's valence edge passes over one filled level for every 20 anions, which in oxides usually puts it 0.2 to 0.7 eV under the highest, and with nitrogen can put it further. Its conduction edge passes over up to as many empty levels that are spread over fewer than ten atoms.", "run_times": ["r²SCAN and HSE06 on the channel's crystal (4 atoms): 11 s on 16 vCPUs (Intel Xeon).", "melt, quench and vibrations of the glass with PET-MAD, 6 runs (110 atoms): 2,266 to 2,457 s each on 4 vCPUs (AMD EPYC).", "r²SCAN relaxation of the glass in the DFT code, 6 runs (110 atoms): 172 to 294 s each on 16 vCPUs (AMD EPYC, Intel Xeon).", "levels of the glass in the DFT code, once with HSE06 and twice with dielectric-dependent PBE0, 6 runs (110 atoms): 344 to 837 s each on 16 vCPUs (AMD EPYC, Intel Xeon).", "melt and quench of the insulator on the channel with PET-MAD, 10 runs (292 atoms): 1,285 to 3,091 s each on 16 vCPUs (AMD EPYC).", "r²SCAN relaxation of the stack in the DFT code, 10 runs (382 atoms): 382 to 869 s each on 16 vCPUs (Intel Xeon)."]}